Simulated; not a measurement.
{"formula": "Ca3La", "space_group": "P4/nmm", "property": "relaxed structure and formation energy", "method": {"name": "r²SCAN", "program": "dft", "known_error": "On alloys and other crystals with few anions or none in our tests, it missed measured formation enthalpies by 0.05 eV per atom and volumes by 1.5% on average. Its competing phases and elements may have used any of our builds. Put on one zero, their energies agreed within 0.13 meV per atom in nine of ten, but about one magnetic run in fifty ended in another state."}, "notes": ["A learned potential took the relaxation's first steps, and DFT finished it. No distortion of lower symmetry was looked for, except any that an order of spins or orbitals brings, so the crystal may be unstable against one.", "The hull is built from a list of measured and predicted phases of these elements, in the same method. Most of those were relaxed by a learned potential and then loosely by DFT, which in a few left the potential's cell as it was.", "The states at the Fermi level are averaged over about 0.1 eV.", "A label such as Ca1 counts that element's sites, in the structure's order.", "The formation energy is relative to fcc Ca and double hcp La.", "r²SCAN can give a metal moments that are too large, or that the real one lacks, and can choose the wrong order."], "caution": "Some of these results are doubtful; see the notes after them.", "structure": {"origin_choice": 2, "cell": {"a": 3.871, "c": 22.45}, "sites": [["Ca", "2c", 0.25, 0.25, 0.0632], ["Ca", "2c", 0.25, 0.25, 0.3181], ["Ca", "2c", 0.25, 0.25, 0.8104], ["La", "2c", 0.25, 0.25, 0.5557]], "relaxed_in": "r²SCAN", "before_relaxation": {"source": "a calculated one from the Alexandria database", "space_group": "P4/nmm", "origin_choice": 2, "cell": {"a": 3.841, "c": 22.087}, "sites": [["Ca", "2c", 0.25, 0.25, 0.0638], ["Ca", "2c", 0.25, 0.25, 0.3189], ["Ca", "2c", 0.25, 0.25, 0.8092], ["La", "2c", 0.25, 0.25, 0.5544]]}}, "values": {"formation_energy_eV_per_atom": 0.009, "energy_above_hull_meV_per_atom": 9, "cohesive_energy_eV_per_atom": 2.54, "band_gap_eV": 0.0, "states_at_fermi_level_per_eV_per_atom": 1.06, "unenhanced_sommerfeld_coefficient_mJ_per_K2_per_mol_of_atoms": 2.5, "density_g_per_cm3": 2.56, "volume_Å3_per_atom": 42.05, "magnetic_order": "antiferromagnetic", "kind_of_order_is_decided_in_this_method": true, "net_moment_μB_per_formula_unit": 0.0, "dimensions_of_bonding": 3, "is_polar": false, "nearest_neighbours_Å": {"La–La": 3.71, "Ca–Ca": 3.87}, "neighbours": {"Ca1": "12 Ca (4 at 3.87 and 8 at 3.94 Å) [cuboctahedron]", "Ca2": "8 Ca (4 at 3.87 and 4 at 3.98 Å) and 4 La at 3.94 Å [cuboctahedron]", "Ca3": "12 Ca (4 at 3.87, 4 at 3.94 and 4 at 3.98 Å) [cuboctahedron]", "La": "8 La (4 at 3.71 and 4 at 3.87 Å) and 4 Ca at 3.94 Å [cuboctahedron]"}, "lowest_mixture_of_other_formulas": [{"formula": "Ca", "share_of_atoms": 0.75}, {"formula": "La", "share_of_atoms": 0.25}], "energy_above_that_mixture_meV_per_atom": 9}, "notes_on_the_results": {"notes": ["Learned potentials relaxed some other structures of this formula and put them higher, and DFT didn't calculate them, so one may still be lower.", "In its magnetic order, a distortion shifts atoms by up to 0.01 Å, which is averaged out in the structure that is given."]}, "run_times": {"relaxation_and_ground_state": ["The learned potential PET-MAD, first guess at the structure, which DFT may not use (8 atoms): 13 s on 4 vCPUs (AMD EPYC).", "r²SCAN single point, 7 runs (8 atoms): from 14 s (98 k-points, light settings) to 42 s (162 k-points, spin-polarised, light settings) on 4 vCPUs (AMD EPYC), summing to 3.8 min.", "r²SCAN single point, 6 runs (16 atoms, spin-polarised): from 9 s (81 k-points, light settings) to 2.6 min (200 k-points) on 16 vCPUs (AMD EPYC), summing to 4.4 min.", "r²SCAN relaxation, 8 runs (spin-polarised): from 40 s (8 atoms, 128 k-points, 6 steps) to 3.7 min (16 atoms, 200 k-points, 3 steps) on 16 vCPUs (AMD EPYC), summing to 13 min.", "r²SCAN single point with band energies (16 atoms, 200 k-points, bands at 92 k-points, spin-polarised): 2.8 min on 16 vCPUs (AMD EPYC).", "Together these used 5.8 vCPU-hours."]}}